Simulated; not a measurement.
{"formula": "La2Pd3ZnAs4", "space_group": "P-4m2", "property": "plasma frequency and Fermi velocity", "method": {"name": "r²SCAN", "program": "The DFT code and BoltzTraP2 26.3.1", "known_error": "In our tests on 28 metals, its plasma frequencies missed the measured ones by 13% in the median and were mostly too high, most of all in the magnets Fe and FeSn, at 1.7 and 2.6 times the measured."}, "notes": ["BoltzTraP2 interpolated the bands from 660 irreducible k-points. The sums over the Fermi surface are at 300 K, without spin–orbit coupling. The plasma frequency is Drude's, unscreened. All electrons are taken to have one mean free path λ, which isn't calculated. Correlations that make electrons heavier are left out."], "structure": {"cell": {"a": 4.457, "c": 10.008}, "sites": [["La", "2g", 0, 0.5, 0.2567], ["Pd", "1a", 0, 0, 0], ["Pd", "2g", 0, 0.5, 0.6176], ["Zn", "1b", 0.5, 0.5, 0], ["As", "1c", 0.5, 0.5, 0.5], ["As", "1d", 0, 0, 0.5], ["As", "2g", 0, 0.5, 0.8663]], "relaxed_in": "r²SCAN", "starting_structure": "a calculated one from the Alexandria database"}, "values": {"plasma_frequency_eV": 3.2, "rms_fermi_velocity_1e5_m_per_s": 4.33, "resistivity_times_mean_free_path_1e-16_ohm_m2": 22.8, "lowest_plasma_frequency_eV": 2.17, "highest_plasma_frequency_eV": 3.61, "resistivity_times_mean_free_path_along_best_axis_1e-16_ohm_m2": 18.6, "resistivity_times_mean_free_path_along_worst_axis_1e-16_ohm_m2": 41.5}, "ground_state": {"method": "r²SCAN", "program": "dft", "energy_above_hull_meV_per_atom": 84, "magnetic_order": "none"}, "notes_on_the_results": {"notes": ["The plasma frequency is 3.61 eV in the ab plane and 2.17 along c, with a root mean square of 3.20. On their own k-mesh, these sums have 0.41 states per eV and atom at the Fermi level.", "The resistivity times λ is 18.6 × 10⁻¹⁶ Ω m² in the ab plane and 41.5 along c, with a harmonic mean of 22.8."]}, "run_times": {"this_property": ["r²SCAN single point with band energies (10 atoms, 256 k-points, bands at 50 k-points): 39 s on 4 vCPUs (Intel Xeon).", "r²SCAN single point with band energies, 6 runs (10 atoms, 256 k-points): from 12 s (bands at 270 k-points) to 87 s (bands at 320 k-points) on 16 vCPUs, summing to 4.4 min.", "BoltzTraP2, band interpolation and Boltzmann transport, 4 runs (10 atoms, 6 bands): from 4 s (50 irreducible k-points) to 9 s (660 irreducible k-points) on 4 vCPUs (AMD EPYC), summing to 23 s.", "Together these used 75 vCPU-minutes."]}}